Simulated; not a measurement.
{"formula": "VO2F", "space_group": "P1", "property": "electric field gradients and quadrupole couplings", "method": {"name": "r²SCAN", "program": "dft", "known_error": "In our tests on 74 crystals, 83 quadrupole couplings of various elements lay typically 10% from the measured ones, and within 25% four times in five, though small ones can be far off."}, "notes": ["The gradients are for atoms at rest. Vzz is the tensor's principal value of largest size. A coupling is the size of eQVzz/h, for the isotope's tabulated quadrupole moment Q (Stone, IAEA, INDC(NDS)-0833, 2021). A site's number counts its element's sites in the structure's order.", "The remaining notes are on the crystal's structure and ground state.", "The gap in r²SCAN is typically 20 to 30% too narrow, by our tests."], "caution": "Some of these results are doubtful; see the notes after them.", "values": {"sites": {"V1": {"Vzz_1e21_V_per_m2": 8.01, "asymmetry": 0.99, "isotope": "51V", "quadrupole_coupling_size_MHz": 10.1, "highest_NQR_line_MHz": 1.93}, "V2": {"Vzz_1e21_V_per_m2": 7.54, "asymmetry": 0.81, "Vzz_axis": "at 86° to its shortest bond (to O)", "isotope": "51V", "quadrupole_coupling_size_MHz": 9.49, "highest_NQR_line_MHz": 1.89}, "V3": {"Vzz_1e21_V_per_m2": -4.74, "asymmetry": 0.54, "Vzz_axis": "at 19° to its shortest bond (to O)", "isotope": "51V", "quadrupole_coupling_size_MHz": 5.96, "highest_NQR_line_MHz": 1.24}, "V4": {"Vzz_1e21_V_per_m2": -5.92, "asymmetry": 0.66, "Vzz_axis": "at 46° to its shortest bond (to O)", "isotope": "51V", "quadrupole_coupling_size_MHz": 7.44, "highest_NQR_line_MHz": 1.52}, "O1": {"Vzz_1e21_V_per_m2": 2.76, "asymmetry": 0.75, "isotope": "17O", "quadrupole_coupling_size_MHz": 1.71, "highest_NQR_line_MHz": 0.47}, "O2": {"Vzz_1e21_V_per_m2": -4.76, "asymmetry": 0.7, "isotope": "17O", "quadrupole_coupling_size_MHz": 2.94, "highest_NQR_line_MHz": 0.819}, "O3": {"Vzz_1e21_V_per_m2": -6.02, "asymmetry": 0.13, "isotope": "17O", "quadrupole_coupling_size_MHz": 3.73, "highest_NQR_line_MHz": 1.11}, "O4": {"Vzz_1e21_V_per_m2": -5.76, "asymmetry": 0.39, "isotope": "17O", "quadrupole_coupling_size_MHz": 3.57, "highest_NQR_line_MHz": 1.04}, "O5": {"Vzz_1e21_V_per_m2": 1.51, "asymmetry": 0.82, "isotope": "17O", "quadrupole_coupling_size_MHz": 0.937, "highest_NQR_line_MHz": 0.255}, "O6": {"Vzz_1e21_V_per_m2": -3.33, "asymmetry": 0.57, "isotope": "17O", "quadrupole_coupling_size_MHz": 2.06, "highest_NQR_line_MHz": 0.586}, "O7": {"Vzz_1e21_V_per_m2": -5.31, "asymmetry": 0.25, "isotope": "17O", "quadrupole_coupling_size_MHz": 3.29, "highest_NQR_line_MHz": 0.973}, "O8": {"Vzz_1e21_V_per_m2": -3.31, "asymmetry": 0.95, "isotope": "17O", "quadrupole_coupling_size_MHz": 2.05, "highest_NQR_line_MHz": 0.546}, "F1": {"Vzz_1e21_V_per_m2": 12.0, "asymmetry": 0.38}, "F2": {"Vzz_1e21_V_per_m2": 14.8, "asymmetry": 0.09}, "F3": {"Vzz_1e21_V_per_m2": 11.6, "asymmetry": 0.22}, "F4": {"Vzz_1e21_V_per_m2": 11.9, "asymmetry": 0.23}}}, "structure": {"cell": {"a": 5.075, "b": 5.216, "c": 8.946, "alpha": 76.08, "beta": 75.23, "gamma": 61.53}, "sites": [["V", "1a", 0, 0, 0], ["V", "1a", 0.2032, 0.2533, 0.2524], ["V", "1a", 0.441, 0.5074, 0.5027], ["V", "1a", 0.7301, 0.7654, 0.7477], ["O", "1a", 0.037, 0.5501, 0.142], ["O", "1a", 0.1084, 0.6409, 0.6274], ["O", "1a", 0.1709, 0.9914, 0.1411], ["O", "1a", 0.3134, 0.3675, 0.3797], ["O", "1a", 0.4463, 0.7944, 0.3895], ["O", "1a", 0.5438, 0.0615, 0.6386], ["O", "1a", 0.8035, 0.8802, 0.8825], ["O", "1a", 0.9494, 0.3053, 0.8922], ["F", "1a", 0.3639, 0.7399, 0.884], ["F", "1a", 0.6067, 0.1311, 0.1283], ["F", "1a", 0.6842, 0.4855, 0.6411], ["F", "1a", 0.8699, 0.2348, 0.3912]], "relaxed_in": "r²SCAN", "starting_structure": "a calculated one from the Materials Project"}, "ground_state": {"method": "r²SCAN", "program": "dft", "energy_above_hull_meV_per_atom": 28, "magnetic_order": "none"}, "notes_on_the_results": {"notes": ["By Löwdin's projections, V1's d orbitals hold 3.16 electrons, and dxy + dx²−y² − (dxz + dyz)/2 − dz² is +0.30, with z along the axis of Vzz; V2's d orbitals hold 3.14 electrons, and dxy + dx²−y² − (dxz + dyz)/2 − dz² is +0.28, with z along the axis of Vzz; V4's d orbitals hold 3.18 electrons, and dxy + dx²−y² − (dxz + dyz)/2 − dz² is −0.20, with z along the axis of Vzz. These counts move charge from anions to cations, so they compare only between sites with like neighbours, and to about 0.03 electron. A positive imbalance makes Vzz more positive, but uneven p orbitals, which aren't counted, often outweigh it.", "Where the asymmetry is near 1, Vzz's sign and axis say little.", "The remaining notes are on the crystal's structure and ground state.", "Another structure of this formula, one from the Materials Project in space group Cc, lies 24 meV per atom below the crystal."]}, "run_times": {"this_property": ["r²SCAN single point with electric field gradients (16 atoms, 224 k-points): 20 s on 16 vCPUs (AMD EPYC).", "r²SCAN single point (16 atoms, 224 k-points): 29 s on 16 vCPUs (AMD EPYC).", "Together these used 13 vCPU-minutes."]}}